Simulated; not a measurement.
{"formula": "In2TeO6", "space_group": "P4_2/mnm", "property": "refractive index and optical absorption", "method": {"name": "r²SCAN by independent particles, moved to HSE06's gap, without excitons, local fields, phonons or spin–orbit coupling", "program": "dft", "known_error": "In our tests on 54 crystals with direct gaps over 1.2 eV, it missed the refractive index measured below the gap by 3% on average, while Abbe numbers were about a quarter too high, and absorption near the edge was often only half the measured."}, "notes": ["If p, d or f levels of Te form a band edge, spin–orbit coupling mixes them, which can brighten a weak or forbidden transition, though not one that parity forbids, and can shrink the spread between polarisations.", "The onsets share the error of HSE06's gap. In our tests on 31 oxides and halides of Zn, Cd, Ga, In, Ge, Sn or Sb, HSE06's gap was nearly always narrower than the measured one, by 0.55 eV on average.", "The remaining notes are on the crystal's structure and ground state.", "The gap of an oxide of Zn, Cd, In or tetravalent Sn in r²SCAN is often half the real one."], "values": {"refractive_index_at_long_wavelengths": 1.95, "electronic_permittivity": 3.8, "refractive_index_at_589_nm": 2.0, "refractive_index_at_589_nm_by_polarisation": {"across c": 1.98, "along c": 2.04}, "birefringence_at_long_wavelengths": 0.069, "birefringence_at_589_nm": 0.062, "abbe_number": null, "onset_of_direct_absorption_at_1_per_μm_eV": 3.23, "onset_above_band_gap_eV": 0.78, "onset_of_direct_absorption_at_10_per_μm_eV": 4.39, "direct_absorption_at_589_nm_per_μm": 0, "efficiency_of_an_ideal_solar_cell_0.5_μm_thick_by_direct_absorption_percent": 2.1}, "structure": {"cell": {"a": 4.806, "c": 9.63}, "sites": [["In", "4e", 0, 0, 0.3347], ["Te", "2a", 0, 0, 0], ["O", "4f", 0.2847, 0.2847, 0], ["O", "8j", 0.3136, 0.3136, 0.3483]], "relaxed_in": "r²SCAN", "starting_structure": "a calculated one from the Open Quantum Materials Database"}, "ground_state": {"method": "r²SCAN", "program": "dft", "energy_above_hull_meV_per_atom": 24, "magnetic_order": "none"}, "notes_on_the_results": {"notes": ["Every transition is moved up by 1.10 eV, which makes the least direct gap 2.45 eV, as in HSE06. That is also its band gap.", "The transition across r²SCAN's least direct gap, at Γ, is forbidden or nearly so: its Kane energy 2|p|²/m is under 0.01 eV. The first transition at that point whose mean Kane energy is 1 eV or more lies 0.74 eV higher.", "Direct absorption that is under 1 per μm, but can still matter in a thick piece, begins at the least direct gap of 2.45 eV.", "Some polarisation reaches 1 per μm at 3.21 eV, and at 4.00 eV all of them do, a spread of 0.79 eV. By axis, it is first reached at 3.21 eV across c and 4.00 eV along c.", "Up to 9 eV, the mean ε₂, smoothed by 0.1 eV, has a peak of 1.8 at 6.4 eV.", "The mean index rises by 0.0403 from 656 to 486 nm, for an Abbe number of 24.7, which doesn't count, since the crystal absorbs at or near those wavelengths.", "Sunlight (AM1.5G) offers 6.8 mA/cm² above the band gap of 2.45 eV, of which a film 500 nm thick on a mirror, with no reflection at its front, absorbs 1.1. With only the radiative loss of a perfect absorber with that gap, a film's efficiency would be 2.1%.", "The remaining notes are on the crystal's structure and ground state.", "The crystal lies 24 meV per atom above another structure of this formula, one from the Materials Project in space group P321."]}, "run_times": {"this_property": ["HSE06 single point (18 atoms, 64 k-points): 15 s on 16 vCPUs (AMD EPYC).", "r²SCAN single point with independent-particle optics (18 atoms, 64 k-points, 129 bands, k·p interpolation between the k-points): 38 s on 4 vCPUs (AMD EPYC).", "r²SCAN single point with independent-particle optics (18 atoms, 64 k-points, 1 k-point for the optics, 23 empty bands): 10 s on 4 vCPUs (AMD EPYC).", "Together these used 7.2 vCPU-minutes."]}}